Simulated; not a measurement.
{"formula": "La3Rh2CuIn3", "space_group": "P-62m", "property": "plasma frequency and Fermi velocity", "method": {"name": "r²SCAN", "program": "The DFT code and BoltzTraP2 26.3.1", "known_error": "In our tests on 28 metals, its plasma frequencies missed the measured ones by 13% in the median and were mostly too high, most of all in the magnets Fe and FeSn, at 1.7 and 2.6 times the measured."}, "notes": ["BoltzTraP2 interpolated the bands from 528 irreducible k-points. The sums over the Fermi surface are at 300 K, without spin–orbit coupling. The plasma frequency is Drude's, unscreened. All electrons are taken to have one mean free path λ, which isn't calculated. Correlations that make electrons heavier are left out."], "structure": {"cell": {"a": 7.586, "c": 4.178}, "sites": [["La", "3f", 0.4193, 0, 0], ["Rh", "2d", "1/3", "2/3", 0.5], ["Cu", "1a", 0, 0, 0], ["In", "3g", 0.7593, 0, 0.5]], "relaxed_in": "r²SCAN", "starting_structure": "a calculated one from the Open Quantum Materials Database"}, "values": {"plasma_frequency_eV": 3.53, "rms_fermi_velocity_1e5_m_per_s": 4.23, "resistivity_times_mean_free_path_1e-16_ohm_m2": 17.8, "lowest_plasma_frequency_eV": 2.48, "highest_plasma_frequency_eV": 5.0, "resistivity_times_mean_free_path_along_best_axis_1e-16_ohm_m2": 9.06, "resistivity_times_mean_free_path_along_worst_axis_1e-16_ohm_m2": 34.4}, "ground_state": {"method": "r²SCAN", "program": "dft", "energy_above_hull_meV_per_atom": 0, "magnetic_order": "none"}, "notes_on_the_results": {"notes": ["The plasma frequency is 2.48 eV in the ab plane and 5.00 along c, with a root mean square of 3.53. On their own k-mesh, these sums have 0.62 states per eV and atom at the Fermi level.", "The resistivity times λ is 34.4 × 10⁻¹⁶ Ω m² in the ab plane and 9.06 along c, with a harmonic mean of 17.8."]}, "run_times": {"this_property": ["r²SCAN single point with band energies (9 atoms, 270 k-points, bands at 42 k-points): 27 s on 4 vCPUs (AMD EPYC).", "r²SCAN single point with band energies, 6 runs (9 atoms, 270 k-points): from 14 s (bands at 108 k-points) to 40 s (bands at 320 k-points) on 16 vCPUs (AMD EPYC), summing to 2.9 min.", "BoltzTraP2, band interpolation and Boltzmann transport, 4 runs (9 atoms, 7 bands): from 5 s (42 irreducible k-points) to 8 s (228 irreducible k-points) on 4 vCPUs (Intel Xeon), summing to 24 s.", "Together these used 50 vCPU-minutes."]}}